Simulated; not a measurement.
{"formula": "InSe2", "space_group": "Cmcm", "property": "orbital make-up of the electronic states", "method": {"name": "r²SCAN, with Löwdin's projections of the states", "program": "our DFT code", "known_error": "In our tests on 61 crystals, our DFT code and VASP agreed within 0.05 eV on a centre and 1 point on a share nine times in ten, but another choice of orbitals often changes a share by 10 to 60% of itself, and typically moves a centre by 0.1 eV, or by 0.3 for an early metal's d and 0.7 for a metal's p."}, "notes": ["Our DFT code projects the states on free atoms' orbitals, made orthogonal by Löwdin's method, and our own script averages over energy, so counts and shares are approximate.", "A shell's centre is the mean energy of the middle 80% of its filled states, over all its element's atoms, and its marks are the means around their 10% and 90% points. Its count includes its share of the bonds, so a formally empty shell has one too.", "Energies are from the Fermi level, and states are counted down to −17 eV. A shell may have gaps between its marks, so its centre is a mean and needn't be a level. Weight in a distant band can pull a mark far out, and the centre too.", "Densities of states are of both spins, and are converged to about 5%, except beside narrow peaks and in dips. Those at the Fermi level are averaged over about 0.1 eV, so beside a steep edge they take in its tail.", "The rest of the states lies in shells that aren't named, such as most elements' outer s, or in no orbital, as between the atoms.", "These states are calculated without spin–orbit coupling, which would split In 5p and Se 4p."], "values": {"filled_shells": {"In 5s": {"electrons_per_atom": 1.0, "centre_eV": -5.74, "lower_mark_eV": -11.2, "upper_mark_eV": -3.0}, "In 5p": {"electrons_per_atom": 1.6, "centre_eV": null, "lower_mark_eV": null, "upper_mark_eV": -1.5}, "Se 4p": {"electrons_per_atom": 4.4, "centre_eV": -2.52, "lower_mark_eV": -5.4, "upper_mark_eV": -0.6}}, "states_at_the_fermi_level_per_eV_per_atom": 0.16, "mean_states_per_eV_per_atom_in_ranges_from_the_fermi_level": {"−1.5 to 0 eV": 0.7, "−0.3 to 0 eV": 0.33, "0 to 0.3 eV": 0.11, "0 to 1.5 eV": 0.11}, "shares_at_the_fermi_level_percent": {"Se 4p": 93, "In 5p": 2, "the rest": 5}, "states_at_the_fermi_level_per_eV_per_atom_of_its_element": {"In 5s": 0.002, "In 5p": 0.008, "Se 4p": 0.23}}, "structure": {"cell": {"a": 4.001, "b": 13.892, "c": 5.337}, "sites": [["In", "4c", 0, 0.1598, 0.25], ["Se", "4c", 0, 0.5192, 0.25], ["Se", "4c", 0, 0.7997, 0.25]], "relaxed_in": "r²SCAN", "starting_structure": "a calculated one from the Alexandria database"}, "ground_state": {"method": "r²SCAN", "program": "our DFT code", "energy_above_hull_meV_per_atom": 77, "magnetic_order": "none"}, "notes_on_the_results": {"notes": ["Part of In 5p lies far down, among the s bands, which pull its lower mark down to −13.4 eV, and can pull its centre too, which comes out at −5.62 eV, so neither is given as a value.", "Within 1.5 eV of the Fermi level the density of states, per eV and atom and averaged over about 0.1 eV, is highest (0.90) at −0.75 eV. Within 1.5 eV of the Fermi level it is lowest (0.072) at +0.90 eV."]}, "run_times": {"this_property": ["Our DFT code, r²SCAN single point with density of states (6 atoms, 567 k-points, 3,468-point k-mesh for the density of states): 22 s on 16 vCPUs (AMD EPYC)."]}}